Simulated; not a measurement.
{"formula": "TaRuP", "space_group": "Pnma", "property": "surface energy and work function", "of": {"face": "(0 0 1)", "termination": "Ru, with P at 0.44 Å beneath it as cut"}, "method": {"name": "r²SCAN on a slab", "program": "dft", "known_error": "In our r²SCAN tests, work functions were 0.2 eV too low on average and up to 0.7 (37 faces of 16 crystals), and five elements' mean surface energies within 21% of measurement; compounds' are untested."}, "notes": ["The surface stress is rough: in our test on one face of a metal, it went from 0.8 to 1.9 N/m with the mesh and the thickness.", "The slab is bare and stoichiometric. A learned potential (PET-OMat) chose its cut and starting positions, from which r²SCAN relaxed it. A reconstruction may have been missed, and no other thickness was tried.", "The values leave out spin–orbit coupling."], "structure": {"cell": {"a": 6.301, "b": 3.71, "c": 7.162}, "sites": [["Ta", "4c", 0.0244, 0.25, 0.1718], ["Ru", "4c", 0.1451, 0.25, 0.5636], ["P", "4c", 0.2677, 0.25, 0.8753]], "relaxed_in": "r²SCAN", "starting_structure": "a calculated one from the Materials Project", "slab": {"atoms": 24, "thickness_A": 14.3, "surface_cell": {"a": 3.71, "b": 6.3, "gamma": 90.0}}}, "values": {"surface_energy_J_per_m2": 2.45, "work_function_eV": 4.15, "tensile_surface_stress_averaged_over_directions_N_per_m": 3.8, "outer_atoms_move_out_from_slab_middle_A": {"Ru": -0.19}}, "ground_state": {"method": "r²SCAN", "program": "dft", "energy_above_hull_meV_per_atom": 0, "magnetic_order": "none"}, "notes_on_the_results": {"notes": ["The cut breaks 17.1 Ru–P (2.36 Å), 17.1 Ta–Ru (2.91 to 2.92 Å), 8.6 Ru–Ru (2.76 Å), 8.6 Ta–P (2.62 Å) and 8.6 Ta–Ta (3.10 Å) bonds per nm², for the two new faces together."]}, "run_times": {"this_property": ["The learned potential PET-OMat, first guess at the structure, which DFT may not use (12 atoms): 9 s on 4 vCPUs (AMD EPYC).", "The learned potential PET-OMat, screening and relaxations of candidate slabs, 3 runs (at most 112 atoms): from 42 s (1 face) to 4.0 min (13 faces) on 16 vCPUs (AMD EPYC), summing to 5.6 min.", "r²SCAN relaxation in a fixed cell, 3 runs (cell with vacuum): from 25 s (24 atoms, 60 k-points, 6 steps) to 2.1 min (60 atoms, 24 k-points, 7 steps) on 16 vCPUs (AMD EPYC), summing to 3.4 min.", "r²SCAN single point, 6 runs: from 15 s (12 atoms, 1,320 k-points) to 68 s (60 atoms, 48 k-points, cell with vacuum) on 16 vCPUs (AMD EPYC), summing to 3.5 min.", "Together these used 3.4 vCPU-hours.", "These runs were for 3 cuts of its faces together."]}}